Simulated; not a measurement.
{"formula": "C16H14CuI2N2O5", "space_group": "P-1", "property": "Bader charges", "method": {"name": "r²SCAN+rVV10, with Bader's analysis of the density", "program": "our DFT code", "known_error": "In our tests on over 100 crystals, our DFT code's and VASP's mean charges of an element differed by 0.01 e in the median, and by about 0.3 e at most, in perchlorates, where our DFT code's match a calculation with all the electrons."}, "notes": ["Sites are numbered by element in the order of the structure's list, and are given only where an element's atoms differ by 0.05 e or more.", "A Bader charge is not an oxidation state: in a salt it's usually smaller, and in an alloy it also counts how the atoms share the space.", "Our own script averages the atoms' charges, and gives any maximum of the density on a bond between two like atoms of a non-metal or metalloid to those atoms.", "The values leave out spin–orbit coupling.", "The remaining notes are on the crystal's structure and ground state.", "r²SCAN binds monovalent Cu in oxides too weakly against divalent Cu and the metal, by about 0.1 eV for each Cu atom in our test against measurement. So it makes Cu₂O unstable against CuO and Cu, though the real one is stable. r²SCAN binds monovalent Cu in halides too weakly against divalent Cu and the metal, by 0.3 to 0.5 eV for each Cu atom in our tests against measurement. So it makes the real CuCl, CuBr and CuI unstable, and halides with less Cu too stable.", "Without a U, the gap in r²SCAN+rVV10 of a compound with moments on an open d shell can be several times too narrow.", "r²SCAN+rVV10 can choose the wrong magnetic order, or give one to a crystal that really has none."], "caution": "The crystal's structure or ground state is in some doubt; see the notes after the results.", "structure": {"cell": {"a": 9.194, "b": 10.537, "c": 11.034, "alpha": 66.42, "beta": 67.1, "gamma": 72.82}, "sites": [["N", "2i", 0.1037, 0.1767, 0.0152], ["N", "2i", 0.3972, 0.1464, 0.8463], ["H", "2i", 0.0781, 0.4097, 0.4451], ["H", "2i", 0.1045, 0.1398, 0.7155], ["H", "2i", 0.0998, 0.6953, 0.9072], ["H", "2i", 0.1186, 0.4478, 0.0745], ["H", "2i", 0.1474, 0.6985, 0.1981], ["H", "2i", 0.1743, 0.3746, 0.2815], ["H", "2i", 0.2412, 0.8912, 0.7332], ["H", "2i", 0.2415, 0.9966, 0.3208], ["H", "2i", 0.2818, 0.4858, 0.9582], ["H", "2i", 0.3288, 0.4553, 0.4237], ["H", "2i", 0.3485, 0.2176, 0.1613], ["H", "2i", 0.42, 0.669, 0.0314], ["H", "2i", 0.4124, 0.7656, 0.3078], ["H", "2i", 0.477, 0.395, 0.5061], ["Cu", "2i", 0.2391, 0.3184, 0.8716], ["C", "2i", 0.0466, 0.4737, 0.7096], ["C", "2i", 0.0423, 0.8029, 0.8985], ["C", "2i", 0.0456, 0.0511, 0.7897], ["C", "2i", 0.0614, 0.4006, 0.3567], ["C", "2i", 0.1109, 0.9247, 0.121], ["C", "2i", 0.121, 0.9149, 0.7997], ["C", "2i", 0.1798, 0.0433, 0.0247], ["C", "2i", 0.2021, 0.7886, 0.1224], ["C", "2i", 0.3374, 0.027, 0.9318], ["C", "2i", 0.3521, 0.7726, 0.0314], ["C", "2i", 0.3614, 0.9933, 0.2479], ["C", "2i", 0.424, 0.892, 0.9333], ["C", "2i", 0.4205, 0.1156, 0.1612], ["C", "2i", 0.4316, 0.5431, 0.7198], ["C", "2i", 0.4486, 0.3949, 0.4193], ["C", "2i", 0.4559, 0.8636, 0.2417], ["O", "2i", 0.0554, 0.4686, 0.8251], ["O", "2i", 0.1176, 0.3835, 0.652], ["O", "2i", 0.2263, 0.4062, 0.0281], ["O", "2i", 0.3939, 0.4338, 0.7236], ["O", "2i", 0.3857, 0.593, 0.8156], ["I", "2i", 0.0539, 0.7815, 0.5579], ["I", "2i", 0.4278, 0.1833, 0.4598]], "relaxed_in": "r²SCAN+rVV10", "starting_structure": "a measured one from the Crystallography Open Database"}, "values": {"mean_charges_e": {"N": -1.32, "H": 0.18, "Cu": 1.21, "C": 0.32, "O": -1.25, "I": 0.04}, "charges_of_unlike_sites_e": {"H1": 0.13, "H2": 0.13, "H3": 0.12, "H4": 0.63, "H5": 0.08, "H6": 0.09, "H7": 0.1, "H8": 0.07, "H9": 0.64, "H10": 0.1, "H11": 0.13, "H12": 0.09, "H13": 0.11, "H14": 0.12, "C1": 1.74, "C2": 0.57, "C3": -0.03, "C4": -0.22, "C5": 0.01, "C6": -0.01, "C7": 0.5, "C8": -0.03, "C9": 0.51, "C10": -0.01, "C11": -0.01, "C12": 0.01, "C13": -0.02, "C14": 1.76, "C15": -0.22, "C16": 0.56}, "mean_basin_volumes_Å3": {"N": 12.7, "H": 5.5, "Cu": 10.4, "C": 9.3, "O": 16.7, "I": 46.1}}, "ground_state": {"method": "r²SCAN+rVV10", "program": "our DFT code", "energy_above_hull_meV_per_atom": 229, "magnetic_order": "ferromagnetic", "kind_of_order_is_decided_in_this_method": false}, "notes_on_the_results": {"notes": ["The remaining notes are on the crystal's structure and ground state.", "Its volume ends 5% smaller than in the measured structure from which it began. The calculation leaves out thermal and zero-point expansion.", "The magnetic order is undecided, since the lowest states are too close to rank with confidence."]}, "run_times": {"this_property": ["Our DFT code, r²SCAN+rVV10 single point with Bader charges (80 atoms, 48 k-points, spin-polarised): 3.8 min on 16 vCPUs (Intel Xeon)."]}}